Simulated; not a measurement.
{"title": "Dissociative adsorption, on bare amorphous InGaZnO₄: Ti(OiPr)₄ dissociates at its bond to OiPr", "sort": "dissociative adsorption", "process": "Steps of this sort occur in chemical vapour and atomic layer deposition. These molecules and this surface are one of many combinations that were calculated for comparison, and need not be a working process.", "equation": "Ti(OiPr)₄ → Ti(OiPr)₃* + OiPr*", "notation": "A star marks what is bound to the surface. OiPr is isopropoxo.", "surface": "bare amorphous InGaZnO₄", "molecules": ["Ti(OiPr)₄, tetraisopropoxotitanium (TTIP)"], "series": [{"series": "on several surfaces: Ti(OiPr)₄ dissociates at its bond to OiPr", "what_changes": "the surface", "here": "bare amorphous InGaZnO₄"}, {"series": "on bare amorphous InGaZnO₄: TiL₄ dissociates at its bond to L", "what_changes": "the ligand L", "here": "OiPr"}], "method": {"slab": "The slab was cut from a glass that the learned potential PET-MAD-S 1.6 quenched from the melt, and that r²SCAN+rVV10 relaxed to zero stress. Its lower part is held, and carries three split water molecules. That potential placed the water, and annealed the slab, and r²SCAN+rVV10 then chose among several forms. This is one patch of 1.2 nm² of one glass, whose sites differ from each other and from other patches'. For this record DFT relaxed all but the 49 held atoms of the slab's 93 (Ga₁₂In₁₂Zn₁₂H₆O₅₁), in a periodic cell of 10.83 by 10.76 Å at 88° (1.16 nm²) that is 30 Å high. Any DFT that went into making the slab beforehand, as for its lattice constants, was done in our DFT code, another plane-wave PAW code.", "dft": "Plane-wave PAW DFT in VASP 6.6.1, with a cutoff of 500 eV, the Γ point alone, Gaussian smearing of 0.01 eV and a dipole correction. Each gas is one molecule in a box, at the same cutoff. The PAW datasets are VASP's C_GW_new, Ga_d, H_GW, In_d, O_GW_new, Ti_sv_GW and Zn_GW, whose projectors are applied in real space on slabs. Structures were converged on r²SCAN+rVV10's own forces, to 0.03 eV/Å unless a doubt says otherwise, by our optimiser, in which a learned potential only chooses the next point. Each energy is then a single point from a fresh start, with its total moment held at a whole number. Where a closed shell on a slab had orbitals that polarise easily, or a narrow gap, a start with opposed moments was tried too, and a triplet if that won, if the gap was narrow or, in r²SCAN+rVV10, if one atom had filled and empty levels close together. A molecule with a small gap was tried at other total moments. Other methods began from r²SCAN+rVV10's moments, and on a slab kept an open shell's total. The lowest state is given, and that search can miss a lower one. The values in HSE06-D3(BJ), rev-vdW-DF2 and RPBE are such single points on r²SCAN+rVV10's structures, and not those methods' own minima or saddles. RPBE has no dispersion term, so can put a state that dispersion binds, as it does a large adsorbed molecule, far too high. Short launches in RPBE start each run, seed its spins, and print the charges of r²SCAN+rVV10's orbitals, which they then hold still. Their energies and forces, of which VASP can warn, aren't used.", "search": "Paths were searched with the potential PET-MAD (PET-MAD-S 1.6, learned from r²SCAN without spin), with D3(BJ) added. From 16 choices of reacting atoms it relaxed 211 poses with the bonds half made, tried to climb from 38 of them to saddles, and drove the bonds from 20 other starts, and found 23 paths, repeats included. The choices were of these sorts: with the molecule's Ti brought to an O atom bonded to two Ga, and its O to a Zn atom bonded to three O; with the molecule's Ti brought to an O atom bonded to one Ga and one In, and its O to an In atom bonded to four O, across the bond between those; with the molecule's Ti brought to an O atom bonded to one Ga and one In, and its O to a Ga atom bonded to four O; with the molecule's Ti brought to an O atom bonded to two Ga, and its O to a Ga atom bonded to four O, across the bond between those; with the molecule's Ti brought to an O atom bonded to two Ga and one Zn, and its O to a Zn atom bonded to three O, across the bond between those; with the molecule's Ti brought to an O atom bonded to three Zn, and its O to a Zn atom bonded to three O, across the bond between those; with the molecule's Ti brought to an O atom bonded to one Ga and one In, and its O to a Ga atom bonded to four O, across the bond between those; with the molecule's Ti brought to an O atom bonded to one Ga, one In and one Zn, and its O to a Zn atom bonded to three O, across the bond between those. A second learned potential made 189 further searches for saddles and relaxed 200 poses of the adsorbed gas. 6 of the lowest paths were then tried in DFT. The record gives one that runs downhill from the gas if there is one, and otherwise the lowest, preferring those without side reactions. Each saddle has a negative curvature in DFT, and was followed down on both sides. A lower path, or another reaction altogether, may exist. Any barrier between the gas and the path's start wasn't searched for in DFT."}, "known_errors": ["This sort of step missed our check against measurements. Against 2 measured activation energies of water's and methanol's sticking on Si(001), with zero-point terms added, r²SCAN+rVV10 was off by 0.45 eV on average (123% of their mean size), and too low in each. On the same structures the error was 0.27 eV (74%) in HSE06-D3(BJ), 0.33 eV (92%) in rev-vdW-DF2, 0.15 eV (40%) in RPBE. An apparent activation energy of sticking is only a rough measure of the saddle's energy from the gas. No precursor was checked. These checks, and any counts of repeated searches, are from calculations in our DFT code, another code. On our DFT code's structures for 81 cases, VASP's barriers and energies differed from that code's by a mean 0.016 eV in r²SCAN+rVV10 (1.4% of their mean size), by 0.009 eV or less in HSE06-D3(BJ) and RPBE (under 1%), and by 0.031 eV in rev-vdW-DF2 (3%). In the 38 quickest of 64 cases that were repeated whole, r²SCAN+rVV10's values differed by a median 0.013 eV (1%). But three of those searches ended with another path or site, and had values up to fourfold, or 1.5 eV, apart.", "In 97 random steps of this kind, searched with one potential, a second search with twice the tries found a path more than 0.1 eV lower, or one with no barrier, in 16, where barriers averaged 0.9 eV. Three slower ones hadn't ended, and neither search can find a mechanism that wasn't among its routes.", "In our DFT code, a finer k-mesh moved barriers and reaction energies by under 0.01 eV on average (under 1%), and by 0.17 eV at most.", "Energies are electronic ones, extrapolated to no smearing, with no zero-point, thermal or entropy terms and no spin–orbit coupling. They hold for this slab and coverage, and the slab's size wasn't varied for this case."], "doubts": ["Some of these results are doubtful; see the notes after them."], "reacting_bonds": {"site_and_mechanism": "with the molecule's Ti brought to an O atom bonded to one Ga and one In, and its O to an In atom bonded to four O, across the bond between those", "bonds_to_form": ["Ti94–O82", "O98–In63"], "bonds_to_break": ["Ti94–O98"], "bonds_free_to_break_or_stay": ["O82–In63"]}, "outcome": "One saddle was found on the path.", "values": [{"quantity": "barrier", "definition": "The energy of the saddle less that of the adsorbed complex. The path itself starts 0.28 eV above the latter, and no barrier between those two was calculated.", "eV": null}, {"quantity": "saddle's energy from the gas", "definition": "The energy of the saddle less that of the reactants apart. It's negative where the saddle lies below the gas's level.", "eV": null}, {"quantity": "reverse barrier", "definition": "The energy of the saddle less that of intermediate 1. In RPBE, another of the path's saddles or minima gives a larger value, which is the one given.", "eV": null}, {"quantity": "adsorption energy", "definition": "The energy of the adsorbed complex less that of the reactants apart. It's negative where the gas binds, before it reacts. Only places near the reacting sites were searched.", "eV": {"r²SCAN+rVV10": -4.14, "HSE06-D3(BJ)": -3.92, "rev-vdW-DF2": -3.31, "RPBE": -0.02}, "agreement": "The slab's 3 methods with dispersion agree on the sign, and span 0.83 eV, or 20% of r²SCAN+rVV10's value."}, {"quantity": "reaction energy", "definition": "The energy of the path's end less that of the reactants apart. It's negative where the step releases energy. The product is the minimum in which this path ends, and may not be the lowest.", "eV": {"r²SCAN+rVV10": -3.53, "HSE06-D3(BJ)": -3.44, "rev-vdW-DF2": -2.79, "RPBE": 0.1}, "agreement": "The slab's 3 methods with dispersion agree on the sign, and span 0.74 eV, or 21% of r²SCAN+rVV10's value. RPBE, without dispersion, has the opposite sign to r²SCAN+rVV10."}, {"quantity": "reaction energy to the lowest product found", "definition": "The same equation's energy, to the lowest product of a separate search over sites and conformers, which a learned potential proposed and DFT relaxed. No path to that product was calculated. This case's series take this value. Its route or site, before it relaxed: with the molecule's Ti brought to an O atom bonded to two Ga, and its O to a Zn atom bonded to three O. In it Zn62 is bonded to O74, O98, O71 and O80; O66 is bonded to Ti94 and Ga81; Ti94 is bonded to O66, O120, O131 and O109; O98 is bonded to C96, Zn62 and Zn73.", "eV": {"r²SCAN+rVV10": -3.81, "HSE06-D3(BJ)": -3.91, "rev-vdW-DF2": -3.21, "RPBE": -0.85}, "agreement": "The slab's 3 methods with dispersion agree on the sign, and span 0.70 eV, or 18% of r²SCAN+rVV10's value. RPBE, without dispersion, has the same sign as r²SCAN+rVV10."}], "notes": ["Where two minima follow each other on the path, the saddle between them wasn't located. They can differ in conformation or in bonding.", "No rate is given, since the barrier or the vibrations that were calculated don't support one.", "HSE06-D3(BJ)'s exact exchange is on VASP's coarser grid (PRECFOCK = Fast). "], "states": {"about": "All of these are r²SCAN+rVV10's, unless a key names another method. An atom's number is its place in the cell, and a bonded neighbour is any atom within about 1.3 times the sum of the covalent radii, which at a saddle can be a mere contact. Energies count from the surface before the step, with any arriving gas far away. An imaginary wavenumber is from DFT's curvature along a direction that the optimiser's model gave, so its size is roughly a lower limit. Stiff vibrations are the harmonic ones above 1300 cm⁻¹, of the atoms around the reacting bonds alone. A slab's gap and edges are those of the whole thin slab at its k-points, surface states and underside included, so they aren't the material's own. Where a molecule has no bound empty level, its LUMO is a state of its box. The dipole is the whole cell's, and is positive where its positive end is on top. Bader's charges are from VASP's smooth valence density, in basins that critic2 found, and in tests lay up to 0.23 e from those of our DFT code (about 6% of Si's, and 10% of H's). ", "in_order": [{"state": "the surface before the step", "is": "a minimum", "lengths_Å": {"O82–In63": 2.01}, "bonded_neighbours_Å": {"In63": "O76 1.98, O82 2.01, O68 2.08, O72 2.30", "O82": "Ga84 1.78, In63 2.01"}, "bader_charges_e": {"In63": 1.81, "O82": -1.15}, "gap_eV": {"r²SCAN+rVV10": 1.92, "HSE06-D3(BJ)": 2.99}, "band_edges_from_the_vacuum_eV": {"r²SCAN+rVV10": {"highest_filled": -7.24, "lowest_empty": -5.32}, "HSE06-D3(BJ)": {"highest_filled": -8.03, "lowest_empty": -5.04}}, "dipole_e_Å": -1.21}, {"state": "the arriving gas", "is": "a molecule of TiC₁₂H₂₈O₄", "lengths_Å": {"Ti94–O98": 1.79}, "stiff_vibrations_per_cm": [1336, 2962], "bonded_neighbours_Å": {"Ti94": "O98 1.79, O109 1.80, O120 1.81, O131 1.81", "O98": "C96 1.41, Ti94 1.79"}, "bader_charges_e": {"Ti94": 2.23, "O98": -1.17}, "homo_lumo_gap_eV": {"r²SCAN+rVV10": 4.68, "HSE06-D3(BJ)": 5.95}}, {"state": "the adsorbed complex", "is": "a minimum off the path, the lowest that was found with the gas whole, which may lie at another site", "energy_eV": -4.14, "lengths_Å": {"Ti94–O98": 2.09, "Ti94–O82": 1.95, "O98–In63": 2.18}, "stiff_vibrations_per_cm": [1325, 2959], "bonded_neighbours_Å": {"In63": "O76 2.00, O68 2.08, O82 2.15, O98 2.18, O72 2.33", "O82": "Ga84 1.83, Ti94 1.95, In63 2.15", "Ti94": "O120 1.78, O82 1.95, O109 1.97, O131 1.97, O98 2.09, O74 2.18", "O98": "C96 1.43, Ti94 2.09, In63 2.18"}, "bader_charges_e": {"In63": 1.88, "O82": -1.24, "Ti94": 2.34, "O98": -1.2, "sum over the atoms from the gas": 0.02}, "gap_eV": {"r²SCAN+rVV10": 2.1, "HSE06-D3(BJ)": 3.25}, "dipole_e_Å": 0.04, "other_bonds_since_the_reactants": "Zn62–O131, Ga70–O109 and O74–Ti94 formed"}, {"state": "the path's start", "is": "a minimum", "energy_eV": -3.86, "lengths_Å": {"Ti94–O82": 1.97, "O98–In63": 2.19, "Ti94–O98": 2.05, "O82–In63": 2.14}, "other_bonds_since_the_reactants": "Zn62–O131, Ga70–O109 and O74–Ti94 formed"}, {"state": "the saddle", "is": "a saddle", "lengths_Å": {"Ti94–O82": 1.94, "O98–In63": 2.15, "Ti94–O98": 2.93, "O82–In63": 2.15}, "angles_deg": {"O98–Ti94–O82": 72, "In63–O82–Ti94": 112, "Ti94–O98–In63": 83, "O82–In63–O98": 88}, "stiff_vibrations_per_cm": [1354, 2934], "bonded_neighbours_Å": {"In63": "O76 2.00, O68 2.08, O98 2.15, O82 2.15, O72 2.38", "O82": "Ga84 1.87, Ti94 1.94, In63 2.15", "Ti94": "O120 1.78, O109 1.86, O131 1.94, O82 1.94, O74 2.17", "O98": "C96 1.44, In63 2.15, Zn75 2.27"}, "bader_charges_e": {"In63": 1.88, "O82": -1.24, "Ti94": 2.3, "O98": -1.21, "sum over the atoms from the gas": 0.01}, "gap_eV": {"r²SCAN+rVV10": 1.73, "HSE06-D3(BJ)": 2.86}, "dipole_e_Å": 0.07, "other_bonds_since_the_reactants": "Ga51–O68, Zn62–O131, Ga70–O109, O74–Ti94 and Zn75–O98 formed"}, {"state": "intermediate 1", "is": "a minimum", "energy_eV": -3.62, "lengths_Å": {"Ti94–O82": 1.92, "O98–In63": 2.17, "Ti94–O98": 4.16, "O82–In63": 2.17}, "stiff_vibrations_per_cm": [1308, 1350, 2964], "bonded_neighbours_Å": {"In63": "O76 2.00, O68 2.05, O98 2.17, O82 2.17, O72 2.44", "O82": "Ga84 1.90, Ti94 1.92, In63 2.17", "Ti94": "O120 1.78, O109 1.84, O82 1.92, O131 1.93, O74 2.11", "O98": "C96 1.43, Zn75 2.05, In63 2.17"}, "bader_charges_e": {"In63": 1.86, "O82": -1.24, "Ti94": 2.29, "O98": -1.2, "sum over the atoms from the gas": 0.01}, "gap_eV": {"r²SCAN+rVV10": 1.8, "HSE06-D3(BJ)": 2.95}, "dipole_e_Å": -0.02, "other_bonds_since_the_reactants": "Zn62–O131, Ga70–O109, O74–Ti94 and Zn75–O98 formed, and Zn75–O80 parted"}, {"state": "the path's end", "is": "a minimum", "energy_eV": -3.53, "lengths_Å": {"Ti94–O82": 1.94, "O98–In63": 2.17, "Ti94–O98": 4.07, "O82–In63": 2.15}, "stiff_vibrations_per_cm": [1309, 1354, 2960], "bonded_neighbours_Å": {"In63": "O76 2.00, O68 2.06, O82 2.15, O98 2.17, O72 2.49", "O82": "Ga84 1.87, Ti94 1.94, In63 2.15", "Ti94": "O109 1.77, O120 1.81, O82 1.94, O131 1.94, O74 2.16", "O98": "C96 1.43, Zn75 2.04, In63 2.17"}, "bader_charges_e": {"In63": 1.87, "O82": -1.24, "Ti94": 2.29, "O98": -1.2, "sum over the atoms from the gas": 0.03}, "gap_eV": {"r²SCAN+rVV10": 1.77, "HSE06-D3(BJ)": 2.91}, "dipole_e_Å": -0.29, "other_bonds_since_the_reactants": "Zn62–O131, O74–Ti94 and Zn75–O98 formed, and Zn75–O80 parted"}]}, "structures": {"about": "Positions in Å of the reacting groups and the atoms that hold them, with the vacuum along +z. The slab is periodic in its plane, so two bonded atoms may be printed a cell apart. The minima and saddles are r²SCAN+rVV10's.", "the path's start": "Zn62 -1.60 0.17 15.80; In63 1.97 2.90 16.22; O68 1.61 1.51 14.72; Ga70 -2.46 3.39 15.29; O72 1.38 4.65 14.80; O74 -1.08 2.07 15.58; Zn75 1.62 -0.37 14.89; O76 3.90 3.35 16.48; O82 0.33 3.87 17.18; Ga84 0.02 5.14 15.90; Ti94 -0.79 2.35 17.77; C95 3.10 0.75 18.77; C96 1.89 0.37 17.93; C97 1.12 -0.77 18.56; O98 1.08 1.52 17.66; H99 3.65 1.59 18.31; H100 2.81 1.04 19.78; H101 3.78 -0.10 18.83; H102 2.29 0.01 16.97; H103 0.78 -0.50 19.56; H104 0.23 -1.02 17.97; H105 1.77 -1.65 18.63; C106 -4.41 3.60 18.73; C107 -3.34 4.30 17.92; C108 -2.58 5.32 18.75; O109 -2.46 3.33 17.30; H110 -5.00 2.93 18.10; H111 -3.94 3.04 19.55; H112 -5.09 4.34 19.15; H113 -3.83 4.82 17.09; H114 -1.63 5.60 18.29; H115 -3.19 6.22 18.87; H116 -2.35 4.92 19.74; C117 1.21 3.14 20.75; C118 -0.23 3.55 20.53; C119 -1.07 3.38 21.79; O120 -0.80 2.77 19.49; H121 1.67 3.76 21.52; H122 1.26 2.09 21.08; H123 1.78 3.24 19.82; H124 -0.26 4.59 20.20; H125 -1.03 2.35 22.14; H126 -2.12 3.64 21.60; H127 -0.69 4.03 22.58; C128 -3.91 0.00 18.41; C129 -2.43 -0.24 18.66; C130 -2.10 0.00 20.12; O131 -1.61 0.58 17.77; H132 -4.48 -0.86 18.75; H133 -4.11 0.16 17.34; H134 -4.25 0.89 18.94; H135 -2.19 -1.28 18.39; H136 -2.69 -0.69 20.72; H137 -1.05 -0.16 20.34; H138 -2.36 1.02 20.40", "the path's end": "Zn62 -1.74 0.11 15.66; In63 2.12 2.75 16.23; O68 1.29 1.44 14.87; Ga70 -2.58 3.43 15.03; O72 1.30 4.56 14.75; O74 -1.40 2.08 15.57; Zn75 2.04 -0.24 15.36; O76 3.88 3.69 16.41; O82 0.36 3.59 17.13; Ga84 0.01 5.00 15.95; Ti94 -0.99 2.32 17.68; C95 3.80 0.84 19.13; C96 3.97 0.62 17.63; C97 4.54 -0.75 17.34; O98 2.71 0.80 16.98; H99 3.45 1.85 19.33; H100 3.06 0.13 19.52; H101 4.75 0.69 19.66; H102 4.67 1.38 17.24; H103 3.86 -1.55 17.65; H104 4.67 -0.85 16.25; H105 5.51 -0.89 17.83; C106 -4.60 3.42 19.04; C107 -3.51 4.16 18.29; C108 -2.91 5.30 19.08; O109 -2.49 3.23 17.92; H110 -5.00 2.61 18.43; H111 -4.21 3.01 19.98; H112 -5.42 4.11 19.27; H113 -3.94 4.55 17.35; H114 -2.01 5.70 18.58; H115 -3.63 6.12 19.17; H116 -2.62 4.97 20.08; C117 1.42 3.38 20.58; C118 -0.07 3.27 20.30; C119 -0.88 2.97 21.54; O120 -0.29 2.24 19.35; H121 1.61 4.18 21.31; H122 1.79 2.44 20.99; H123 1.97 3.61 19.67; H124 -0.41 4.23 19.86; H125 -0.54 2.04 22.00; H126 -1.94 2.87 21.29; H127 -0.78 3.77 22.28; C128 -2.21 -0.45 19.56; C129 -1.18 -0.71 18.47; C130 0.21 -0.97 19.00; O131 -1.16 0.40 17.54; H132 -2.31 -1.33 20.20; H133 -3.19 -0.25 19.11; H134 -1.91 0.40 20.17; H135 -1.52 -1.58 17.89; H136 0.22 -1.87 19.63; H137 0.93 -1.11 18.18; H138 0.56 -0.12 19.60"}, "notes_on_the_results": {"doubts": ["In the saddle the molecule comes within 2.2 Å of its periodic image, so the values are those of a crowded layer."]}, "run_times": ["search for the step's paths with the learned potential PET-MAD and D3(BJ) (138 atoms): 9,560 s on 16 vCPUs (AMD EPYC).", "first guesses at the step's saddles with the learned potential PET-MAD and D3(BJ) (138 atoms): 701 s on 16 vCPUs (AMD EPYC).", "searches for saddles and their ends with a learned potential, and not DFT, 3 runs (138 atoms): 49 to 330 s each on one shared H100.", "turning groups about their bonds, with no energies: 3 s on 4 vCPUs (AMD EPYC).", "relaxations with a learned potential, and not DFT, 2 runs (138 atoms): 52 to 54 s each on one shared H100.", "checks of the proposed structures with the learned potential PET-MAD and D3(BJ), 2 runs (138 atoms): 48 to 403 s each on 8 vCPUs (AMD EPYC).", "r²SCAN+rVV10 relaxation in VASP, with the learned potential PET-MAD choosing the steps, 10 runs (93 to 138 atoms): 1,095 to 3,975 s each on 32 vCPUs (AMD EPYC, Intel Xeon).", "r²SCAN+rVV10 single point in VASP, after a rough start in RPBE, 13 runs (93 to 138 atoms): 741 to 3,247 s each on 32 vCPUs (AMD EPYC, Intel Xeon).", "r²SCAN+rVV10 relaxation of a molecule in VASP, with the learned potential PET-MAD choosing the steps, 2 runs (45 atoms): 1,123 to 8,693 s each on 8 vCPUs (AMD EPYC).", "r²SCAN+rVV10 single point of a molecule in VASP, after a rough start in RPBE (45 atoms): 756 s on 8 vCPUs (Intel Xeon).", "r²SCAN+rVV10 search for saddles and their ends in VASP, with the learned potential PET-MAD choosing the steps (138 atoms): 85,134 s on 32 vCPUs (AMD EPYC).", "search for the lowest product with the learned potential PET-MAD and D3(BJ) (138 atoms): 1,140 s on 16 vCPUs (AMD EPYC).", "rev-vdW-DF2 single point in VASP, after a rough start in RPBE, 6 runs (93 to 138 atoms): 662 to 2,141 s each on 16 vCPUs (AMD EPYC, Intel Xeon).", "RPBE single point in VASP, after a rough start in RPBE, 6 runs (93 to 138 atoms): 381 to 1,629 s each on 16 vCPUs (AMD EPYC).", "HSE06-D3(BJ) single point in VASP, after a rough start in RPBE, 6 runs (93 to 138 atoms): 1,161 to 5,395 s each on 32 vCPUs (AMD EPYC, Intel Xeon).", "rev-vdW-DF2 single point of a molecule in VASP, after a rough start in RPBE (45 atoms): 410 s on 8 vCPUs (Intel Xeon).", "RPBE single point of a molecule in VASP, after a rough start in RPBE (45 atoms): 254 s on 8 vCPUs (AMD EPYC).", "HSE06-D3(BJ) single point of a molecule in VASP, after a rough start in RPBE (45 atoms): 350 s on 8 vCPUs (AMD EPYC).", "r²SCAN+rVV10 force constants by finite differences in VASP, 5 runs (93 to 138 atoms): 6,184 to 26,573 s each on 32 vCPUs (AMD EPYC, Intel Xeon).", "r²SCAN+rVV10 force constants by finite differences in VASP (45 atoms): 10,125 s on 8 vCPUs (AMD EPYC)."]}